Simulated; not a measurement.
{"formula": "Ba2Si5N8", "space_group": "Pmn2_1", "property": "point defect", "of": {"defect": "interstitial H"}, "method": {"name": "r²SCAN supercell at one k-point, searched from several starting structures in PBEsol, corrected for its size, and set against HSE06's band edges", "program": "VASP 6.6.1, with our DFT code for the band edges and the permittivity, and pydefect 0.10.1 for the correction", "known_error": "Hydrogen's levels were 0.07 eV from measured ones on average in eight semiconductors, though in wide gaps it came out deep where a shallow state is also seen; formation energies were 0.5 eV off for Schottky and Frenkel pairs, nearly all in halides, and a like calculation of neutral oxygen vacancies was 0.8 eV off."}, "notes": ["Charges from +1 to −1 were calculated, in a supercell of 120 atoms whose images lie 11.7 Å apart. There, at one mean-value k-point, away from Γ, VASP relaxed eleven defect structures with PBEsol, and then, with r²SCAN, the best at each charge that the defect held. A relaxation stops, often at its first step in the second functional, once it is predicted to gain under 4 meV more in the first or 8 meV in the second, and that gain is counted. One that runs out of steps may have up to 50 meV left. The size correction (after Kumagai and Oba) uses a static permittivity of 10.2 to 12.2 by axis.", "Only its likeliest places were calculated, so a lower one may have been missed. Only the nearest neighbours are listed, so longer bonds may be left out. HSE06 often makes so wide a gap too narrow, by a few tenths of an eV or, in the widest, by over 2 eV, so levels may lie further from one edge or both than is given, and one just inside the true gap may be missed. The edges' error also passes into the formation energies of charged states, and of those with a shallow or localised carrier.", "The remaining notes are on the crystal's structure and ground state.", "The gap in r²SCAN is typically 20 to 30% too narrow, by our tests."], "values": {"host_band_gap_eV": 4.13, "stable_charges": [1, -1], "transition_levels": [{"charges": "+1/-1", "above_valence_band_eV": 2.62, "below_conduction_band_eV": 1.51}], "formation_energy_with_fermi_level_at_valence_band_top_eV": {"+1": -0.43, "0": 3.04, "-1": 4.81}, "formation_energy_with_fermi_level_in_mid_gap_eV": 1.64, "growth_for_these_energies": {"favours_the_defect": "most", "chemical_potentials_from_elements_at_0_K_eV": {"H": -0.71}, "in_equilibrium_with": ["H₂ gas at 1000 K and 1 bar"]}}, "structure": {"cell": {"a": 5.784, "b": 6.968, "c": 9.387}, "sites": [["Ba", "2a", 0, 0.1201, 0], ["Ba", "2a", 0, 0.1442, 0.3676], ["Si", "2a", 0, 0.5804, 0.9072], ["Si", "2a", 0, 0.6001, 0.4712], ["Si", "2a", 0, 0.9475, 0.6903], ["Si", "4b", 0.2493, 0.6639, 0.1887], ["N", "2a", 0, 0.4235, 0.6031], ["N", "2a", 0, 0.5818, 0.0973], ["N", "2a", 0, 0.8014, 0.8386], ["N", "2a", 0, 0.8242, 0.5327], ["N", "4b", 0.2383, 0.0947, 0.6982], ["N", "4b", 0.2469, 0.554, 0.3611]], "relaxed_in": "r²SCAN", "starting_structure": "a calculated one from the Materials Project"}, "ground_state": {"method": "r²SCAN", "program": "our DFT code", "energy_above_hull_meV_per_atom": 0, "magnetic_order": "none"}, "notes_on_the_results": {"notes": ["Aligned by the mean electrostatic potential, HSE06's valence-band top lies 0.63 eV below r²SCAN's, and its conduction-band bottom 0.23 eV above r²SCAN's, whose gap is 3.27 eV with the supercell's settings. Unless it is said below, a deep level stays put while those edges move, so its depth changes by that edge's shift.", "The level (+1/−1) takes more than one electron at once (negative U), and there the charge 0 lies 0.85 eV higher.", "At a charge of +1, it has 1 N at 1.03 Å. At a charge of −1, it has 2 Si at 2.18 to 2.64 Å, 2 Ba at 2.31 to 2.34 Å and 3 N at 2.42 to 2.58 Å.", "H₂ is taken as no richer than at 1000 K and 1 bar, and all else is at 0 K. With the Fermi level less than 0.43 eV above the valence-band top its energy is below zero, so it would form until it had pushed the Fermi level back."]}, "run_times": {"this_property": ["Our DFT code, r²SCAN single point (30 atoms, 24 k-points): 14 s on 4 vCPUs (AMD EPYC).", "Our DFT code, HSE06 single point with band energies (30 atoms, 18 k-points, bands at 2 k-points): 1.9 min on 16 vCPUs (AMD EPYC).", "Our DFT code, r²SCAN single point with band energies (30 atoms, 75 k-points, bands at 4 k-points): 9 s on 16 vCPUs (AMD EPYC).", "Our DFT code, r²SCAN DFPT Γ-point phonons, permittivity and Born charges with their ground state (30 atoms, 24 k-points, further k-points of its own for the field's response): 82 s on 16 vCPUs (AMD EPYC).", "pydefect, finite-size charge corrections, 16 runs: 2 to 6 s each on 4 vCPUs, summing to 50 s.", "Its runs, timed or not, include those on the perfect crystal, and any on an element, but not those behind its hull of competing phases."]}}